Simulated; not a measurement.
{"formula": "Mg2RuIn", "space_group": "Imm2", "property": "electric field gradients and quadrupole couplings", "method": {"name": "r²SCAN", "program": "dft", "known_error": "In our tests on 74 crystals, 83 quadrupole couplings of various elements lay typically 10% from the measured ones, and within 25% four times in five, though small ones can be far off."}, "notes": ["The gradients are for atoms at rest. Vzz is the tensor's principal value of largest size. A coupling is the size of eQVzz/h, for the isotope's tabulated quadrupole moment Q (Stone, IAEA, INDC(NDS)-0833, 2021). A site's number counts its element's sites in the structure's order.", "Spin–orbit coupling is left out, which can move the gradients at and beside In. In our tests it moved some heavy elements' by next to nothing, and Bi's in Bi₂Se₃ by over half."], "caution": "Some of these results are doubtful; see the notes after them.", "values": {"sites": {"Mg1": {"Vzz_1e21_V_per_m2": 2.21, "asymmetry": 0.45, "isotope": "25Mg", "quadrupole_coupling_size_MHz": 10.6, "highest_NQR_line_MHz": 3.08}, "Mg2": {"Vzz_1e21_V_per_m2": -1.06, "asymmetry": 0.69, "isotope": "25Mg", "quadrupole_coupling_size_MHz": 5.08, "highest_NQR_line_MHz": 1.41}, "Ru": {"Vzz_1e21_V_per_m2": 4.65, "asymmetry": 0.12, "isotope": "101Ru", "quadrupole_coupling_size_MHz": 51.8, "highest_NQR_line_MHz": 15.5}, "In": {"Vzz_1e21_V_per_m2": -7.92, "asymmetry": 0.08, "Vzz_axis": "along c", "isotope": "115In", "quadrupole_coupling_size_MHz": 148, "highest_NQR_line_MHz": 24.6}}}, "structure": {"cell": {"a": 3.535, "b": 4.422, "c": 8.966}, "sites": [["Mg", "2a", 0, 0, 0], ["Mg", "2b", 0, 0.5, 0.2343], ["Ru", "2a", 0, 0, 0.5009], ["In", "2b", 0, 0.5, 0.7616]], "relaxed_in": "r²SCAN", "starting_structure": "a calculated one from the Alexandria database"}, "ground_state": {"method": "r²SCAN", "program": "dft", "energy_above_hull_meV_per_atom": 37, "magnetic_order": "none"}, "notes_on_the_results": {"notes": ["By Löwdin's projections, In's p orbital along the axis of Vzz holds 1.12 electrons, and the two across it 0.99 each on average. These counts move charge from anions to cations, so they compare only between sites with like neighbours, and to about 0.03 electron. In our tests an imbalance of under 0.2 electron followed the gradient poorly.", "At Mg1, Mg2 and Ru, a coarser mesh of k-points may change the gradient by up to a quarter, or by 0.04 × 10²¹ V/m² where it is small."]}, "run_times": {"this_property": ["r²SCAN single point with electric field gradients, 2 runs (4 atoms): 15 s (6,000 k-points) and 33 s (15,000 k-points) on 16 vCPUs (AMD EPYC).", "r²SCAN single point (4 atoms, 3,072 k-points): 41 s on 4 vCPUs (AMD EPYC).", "Together these used 16 vCPU-minutes."]}}